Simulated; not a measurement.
{"formula": "KNaTiS3", "space_group": "Cmcm", "property": "orbital make-up of the electronic states", "method": {"name": "r²SCAN+rVV10, with Löwdin's projections of the states", "program": "our DFT code", "known_error": "In our tests on 61 crystals, our DFT code and VASP agreed within 0.05 eV on a centre and 1 point on a share nine times in ten, but another choice of orbitals often changes a share by 10 to 60% of itself, and typically moves a centre by 0.1 eV, or by 0.3 for an early metal's d and 0.7 for a metal's p."}, "notes": ["Our DFT code projects the states on free atoms' orbitals, made orthogonal by Löwdin's method, and our own script averages over energy, so counts and shares are approximate.", "A shell's centre is the mean energy of the middle 80% of its filled states, over all its element's atoms, and its marks are the means around their 10% and 90% points. Its count includes its share of the bonds, so a formally empty shell has one too.", "Energies are from the valence-band top, and states are counted down to −17 eV. A shell may have gaps between its marks, so its centre is a mean and needn't be a level. Weight in a distant band can pull a mark far out, and the centre too.", "The shares of the highest filled and the lowest empty state are means over any states that are degenerate with them. Those within 0.3 eV can differ, since a flatter band nearby can outweigh that state.", "The rest of the states lies in shells that aren't named, such as most elements' outer s, or in no orbital, as between the atoms. Most metals' empty p shells aren't projected on, so their neighbours' counts and shares take in part of that weight.", "The remaining notes are on the crystal's structure and ground state.", "The gap in r²SCAN+rVV10 is typically 20 to 30% too narrow, by our tests."], "structure": {"cell": {"a": 7.067, "b": 13.02, "c": 6.606}, "sites": [["K", "4c", 0, 0.2385, 0.25], ["Na", "4c", 0, 0.5713, 0.25], ["Ti", "4c", 0, 0.9451, 0.25], ["S", "4c", 0, 0.7757, 0.25], ["S", "8e", 0.2237, 0, 0]], "relaxed_in": "r²SCAN+rVV10", "starting_structure": "a calculated one, made by putting other elements into a structure from the Materials Project or the Crystallography Open Database and relaxing it with the learned potential PET-OMat"}, "values": {"filled_shells": {"K 3p": {"electrons_per_atom": 6.0, "centre_eV": -13.36, "lower_mark_eV": -13.4, "upper_mark_eV": -13.3}, "Ti 3d": {"electrons_per_atom": 2.6, "centre_eV": null, "lower_mark_eV": null, "upper_mark_eV": -1.1}, "S 3p": {"electrons_per_atom": 4.9, "centre_eV": -1.8, "lower_mark_eV": -3.3, "upper_mark_eV": -0.5}}, "shares_within_0.3_eV_of_the_valence_band_top_percent": {"S 3p": 94, "Ti 3d": 4, "the rest": 2}, "shares_within_0.3_eV_of_the_conduction_band_bottom_percent": {"Ti 3d": 83, "S 3p": 9, "the rest": 8}, "shares_of_the_highest_filled_state_percent": {"S 3p": 97, "Ti 3d": 2, "the rest": 1}, "shares_of_the_lowest_empty_state_percent": {"Ti 3d": 85, "S 3p": 4, "the rest": 10}}, "ground_state": {"method": "r²SCAN+rVV10", "program": "our DFT code", "energy_above_hull_meV_per_atom": 39, "magnetic_order": "none"}, "notes_on_the_results": {"notes": ["Part of Ti 3d lies far down, among the s bands, which pull its lower mark down to −6.7 eV, and can pull its centre too, which comes out at −2.25 eV, so neither is given as a value.", "The highest energy at which K 3p holds most of the states is −13.27 eV, and the next band begins 0.65 eV above that."]}, "run_times": {"this_property": ["Our DFT code, r²SCAN+rVV10 single point with density of states (12 atoms, 4×4×4 k-mesh, 9×9×9 k-mesh for the density of states): 33 s on 16 vCPUs (Intel Xeon)."]}}